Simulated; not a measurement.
{"formula": "Li2ErTmS4", "space_group": "P2/m", "property": "Bader charges", "method": {"name": "r²SCAN, with Bader's analysis of the density", "program": "our DFT code", "known_error": "In our tests on ten compounds of lanthanides with 4f in the core, our DFT code's charge on the lanthanide was 0.03 to 0.08 e higher than VASP's, and no other element's differed by more."}, "notes": ["A Bader charge is not an oxidation state: in a salt it's usually smaller, and in an alloy it also counts how the atoms share the space.", "Our own script averages the atoms' charges, and gives any maximum of the density on a bond between two like atoms of a non-metal or metalloid to those atoms.", "The remaining notes are on the crystal's structure and ground state.", "Er and Tm are calculated as trivalent, with their 4f electrons held in the core, so those moments and levels are left out. Their PAW files are pslibrary's, regenerated with an added f projector that was set by agreement with VASP.", "Tm's empty 4f level may really lie below the conduction band, and narrow the gap.", "The gap in r²SCAN is usually too narrow, unless a real 4f level lies inside it."], "values": {"mean_charges_e": {"Li": 0.91, "Er": 1.96, "Tm": 1.97, "S": -1.44}, "mean_basin_volumes_Å3": {"Li": 3.9, "Er": 14.4, "Tm": 14.0, "S": 30.5}}, "structure": {"cell": {"a": 6.543, "b": 3.855, "c": 6.677, "beta": 109.89}, "sites": [["Li", "1a", 0, 0, 0], ["Li", "1f", 0, 0.5, 0.5], ["Er", "1e", 0.5, 0.5, 0], ["Tm", "1g", 0.5, 0, 0.5], ["S", "2m", 0.2525, 0, 0.7497], ["S", "2n", 0.253, 0.5, 0.2521]], "relaxed_in": "r²SCAN", "starting_structure": "a calculated one from the Alexandria database"}, "ground_state": {"method": "r²SCAN", "program": "our DFT code", "energy_above_hull_meV_per_atom": 0, "magnetic_order_without_4f_moments": "none"}, "run_times": {"this_property": ["Our DFT code, r²SCAN single point with Bader charges (8 atoms, 240 k-points): 27 s on 4 vCPUs (Intel Xeon)."]}}